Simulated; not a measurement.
{"formula": "Ac2TcO6", "space_group": "P2_1/c", "property": "effective masses", "method": {"name": "r²SCAN without spin–orbit coupling or phonons, as the bare bands' conductivity masses, averaged over each edge's carriers at 300 K", "program": "The DFT code and BoltzTraP2 26.3.1", "known_error": "Our tests don't cover masses that fail their checks, or that are from a gap under 0.1 eV."}, "notes": ["Carrier masses, by BoltzTraP2 on the DFT code's bands in r²SCAN without spin–orbit coupling, whose gap is 0.09 eV. They are averaged over the carriers in all of a band edge's valleys at 300 K, with one relaxation time. Below, k is in the reciprocal axes of the conventional cell. The figures in these notes are only a guide, and aren't given as values.", "The remaining notes are on the crystal's structure and ground state.", "r²SCAN can choose the wrong magnetic order, or give one to a crystal that really has none."], "caution": "Some of these results are doubtful; see the notes after them.", "values": {"electron_mass_mₑ": null, "hole_mass_mₑ": null}, "structure": {"cell": {"a": 5.626, "b": 6.472, "c": 9.233, "beta": 121.74}, "sites": [["Ac", "4e", 0.2818, 0.0921, 0.7492], ["Tc", "2a", 0, 0, 0], ["O", "4e", 0.1169, 0.0459, 0.2346], ["O", "4e", 0.1885, 0.7455, 0.0601], ["O", "4e", 0.3378, 0.1422, 0.0455]], "relaxed_in": "r²SCAN", "starting_structure": "a calculated one from the Alexandria database"}, "ground_state": {"method": "r²SCAN", "program": "dft", "energy_above_hull_meV_per_atom": 39, "magnetic_order": "ferromagnetic", "kind_of_order_is_decided_in_this_method": false}, "notes_on_the_results": {"notes": ["Electrons, whose edge lies at Γ: 2.33 mₑ along b, 2.75 at 26° from [101] and 4.38 at 6° from [10−1], with a harmonic mean of 2.94. Their density-of-states mass, that of one band with both spins which would hold as many carriers as all their valleys do, is 1.77 mₑ. At the edge's own wavevector, the next band of its spin lies 0.31 eV higher. Among the states within 0.1 eV of the edge, that vertical distance falls to about 0.09 eV. The other spin's edge lies about 0.34 eV higher.", "Holes, whose edge lies at a point near k = (0.4, 0, −0.07): 2.78 mₑ at 3° from c, 5.94 along b and 7.78 at 3° from the normal to the bc plane, with a harmonic mean of 4.57. Their density-of-states mass, that of one band with both spins which would hold as many carriers as all their valleys do, is 4.56 mₑ. At the edge's own wavevector, the next band of its spin lies 0.33 eV lower. Among the states within 0.1 eV of the edge, that vertical distance falls to about 0.03 eV. The other spin's edge lies about 1.72 eV lower.", "With a gap under 0.1 eV the masses are unsure, since a slight error in the levels could close it, or change a light mass greatly.", "The remaining notes are on the crystal's structure and ground state.", "The magnetic order is undecided, since the lowest states are too close to rank with confidence.", "The gap depends on the order: in r²SCAN and on the same k-points, another state, with opposed spins and no net moment, has a gap of 0.27 eV.", "Without a U, the gap in r²SCAN of a compound with moments on an open d shell can be several times too narrow."]}, "run_times": {"this_property": ["r²SCAN single point with band energies, 6 runs (18 atoms, 320 k-points, spin-polarised): from 48 s (bands at 1 k-point) to 2.3 min (bands at 320 k-points) on 16 vCPUs (AMD EPYC), summing to 8.9 min.", "BoltzTraP2, band interpolation and Boltzmann transport (18 atoms, 7 bands, 494 irreducible k-points): 8 s on 4 vCPUs (AMD EPYC).", "Together these used 2.4 vCPU-hours."]}}